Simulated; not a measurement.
{"formula": "Hg2SiTe4", "space_group": "I-42m", "property": "relaxed structure and formation energy", "method": {"name": "r²SCAN+rVV10", "program": "dft"}, "notes": ["A learned potential took the relaxation's first steps, and DFT finished it. No distortion of lower symmetry was looked for, except any that an order of spins or orbitals brings, so the crystal may be unstable against one.", "The values with spin–orbit coupling rest on a further run, with no atom moved. All the others leave it out.", "The hull is built from a list of measured and predicted phases of these elements, in the same method. Most of those were relaxed by a learned potential and then loosely by DFT, which in a few left the potential's cell as it was.", "Without spin–orbit coupling, a narrow gap in r²SCAN+rVV10 of a compound of Sb, Te, Hg or Tl can be too wide as well as too narrow.", "With spin–orbit coupling a gap in r²SCAN+rVV10 is usually too narrow, so it needn't be nearer the real one than the gap without."], "values": {"formation_energy_eV_per_atom": -0.129, "energy_above_hull_meV_per_atom": 18, "cohesive_energy_eV_per_atom": 2.46, "band_gap_eV": 1.07, "gap_is_direct": true, "least_direct_gap_eV": 1.07, "density_g_per_cm3": 6.64, "volume_Å3_per_atom": 33.55, "magnetic_order": "none", "formation_energy_with_spin_orbit_eV_per_atom": -0.136, "band_gap_with_spin_orbit_eV": 0.81, "least_direct_gap_with_spin_orbit_eV": 0.81, "dimensions_of_bonding": 3, "is_polar": false, "nearest_neighbours_Å": {"Si–Te": 2.52, "Hg–Te": 2.83}, "neighbours": {"Hg": "4 Te at 2.83 Å [HgTe₄ tetrahedron]", "Si": "4 Te at 2.52 Å [SiTe₄ tetrahedron, angles 102 to 125°]", "Te": "1 Si at 2.52 Å and 2 Hg at 2.83 Å"}, "lowest_mixture_of_other_formulas": [{"formula": "HgTe", "space_group": "F-43m", "share_of_atoms": 0.571, "formation_energy_eV_per_atom": -0.161, "structure_is_from": "the Materials Project"}, {"formula": "SiTe2", "space_group": "P2_1/c", "share_of_atoms": 0.429, "formation_energy_eV_per_atom": -0.082, "structure_is_by_analogy": true}], "energy_above_that_mixture_meV_per_atom": -1}, "structure": {"cell": {"a": 6.432, "c": 11.351}, "sites": [["Hg", "4d", 0, 0.5, 0.25], ["Si", "2a", 0, 0, 0], ["Te", "8i", 0.2467, 0.2467, 0.1019]], "relaxed_in": "r²SCAN+rVV10", "before_relaxation": {"source": "a calculated one from the Open Quantum Materials Database", "space_group": "I-42m", "cell": {"a": 6.559, "c": 11.591}, "sites": [["Hg", "4d", 0, 0.5, 0.25], ["Si", "2a", 0, 0, 0], ["Te", "8i", 0.2434, 0.2434, 0.102]]}}, "notes_on_the_results": {"notes": ["Through its 4 Te, Hg shares corners with 4 Hg (Hg–Te–Hg 107°) and 4 Si. Through its 4 Te, Si shares corners with 8 Hg.", "The formation energy is relative to solid Hg, diamond Si and trigonal Te.", "The crystal lies 18 meV per atom above another structure of this formula, one built by analogy with a form of Hg₂GeSe₄, in space group I-4. That structure has a formation energy of −0.147 eV per atom and 32.2 Å³ per atom, and is listed with 7 atoms in its primitive cell. On its own mesh of k-points, that structure's gap is 0.9 eV in r²SCAN+rVV10 (a full calculation, which looks between those k-points, may find it up to 1 eV narrower, or closed).", "The relaxed crystal is itself among the listed phases, one from OQMD.", "No moments survive from a start with parallel spins.", "The band gap is direct, at Γ."], "on_the_method": {"known_error": "On compounds with a large volume per atom in our tests, it missed measured formation enthalpies by 0.06 eV per atom and volumes by 1.7% on average. Its competing phases and elements may have used any of our builds. Put on one zero, their energies agreed within 0.13 meV per atom in nine of ten, but about one magnetic run in fifty ended in another state."}}, "run_times": {"relaxation_and_ground_state": ["The learned potential PET-MAD, first guess at the structure, which DFT may not use (7 atoms): 12 s on 4 vCPUs (AMD EPYC).", "r²SCAN+rVV10 single point, 3 runs (7 atoms): from 8 s (3×3×3 k-mesh) to 29 s (200 k-points) on 4 vCPUs (Intel Xeon), summing to 66 s.", "r²SCAN+rVV10 relaxation (7 atoms, 36 k-points, 6 steps): 19 s on 4 vCPUs (Intel Xeon).", "r²SCAN+rVV10 single point with band energies, 2 runs (7 atoms, 36 k-points): 9 s (bands at 3 k-points) and 25 s (bands at 49 k-points) on 4 vCPUs (Intel Xeon).", "r²SCAN+rVV10+SOC single point with band energies (7 atoms, 3×3×3 k-mesh, bands at 8 k-points): 19 s on 4 vCPUs (Intel Xeon).", "r²SCAN+rVV10+SOC single point with band energies (7 atoms, 3×3×3 k-mesh, with a search for the band edges over many further k-points): 9 s on 16 vCPUs (Intel Xeon).", "Together these used 12 vCPU-minutes."]}}